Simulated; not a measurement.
{"formula": "CdZnS2", "space_group": "Pna2_1", "property": "point defect", "of": {"defect": "Cd on Zn's site"}, "method": {"name": "DD-RSH-CAM supercell at one k-point, with the atoms held where r²SCAN left them after a search in PBEsol, and corrected for its size", "program": "VASP 6.6.1, with our DFT code for the band gap and the permittivities, and pydefect 0.10.1 for the correction"}, "notes": ["Charges from +2 to −2 were calculated, in a supercell of 48 atoms whose images lie 9.5 Å apart. There, at one mean-value k-point, away from Γ, VASP relaxed 16 defect structures with PBEsol, and then, with r²SCAN, the best at each charge that the defect held. A relaxation stops, often at its first step in the second functional, once it is predicted to gain under 4 meV more in the first or 8 meV in the second, and that gain is counted. One that runs out of steps may have up to 50 meV left. The size correction (after Kumagai and Oba) uses a static permittivity of 8.6 to 9.2 by axis.", "An electron that might trap itself beside it wasn't sought. Only the nearest neighbours are listed, so longer bonds may be left out.", "The remaining notes are on the crystal's structure and ground state.", "The gap in r²SCAN is typically 20 to 30% too narrow, by our tests."], "structure": {"cell": {"a": 6.866, "b": 7.988, "c": 6.5}, "sites": [["Cd", "4a", 0.0876, 0.1235, 0], ["Zn", "4a", 0.0781, 0.6261, -0.0003], ["S", "4a", 0.0678, 0.6115, 0.6402], ["S", "4a", 0.097, 0.1386, 0.6083]], "relaxed_in": "r²SCAN", "starting_structure": "a calculated one from the Alexandria database"}, "values": {"host_band_gap_eV": 3.33, "stable_charges": [0], "transition_levels": []}, "ground_state": {"method": "r²SCAN", "program": "our DFT code", "energy_above_hull_meV_per_atom": 6, "magnetic_order": "none"}, "notes_on_the_results": {"notes": ["VASP then ran DD-RSH-CAM on two of the defect's structures and on the perfect cell, with the atoms held. Those are the states that were stable in r²SCAN or might become so, and the hybrid hasn't tested any other charge. The valence-band top is the perfect cell's highest level, moved by r²SCAN's step from its k-point to the true top, and the gap of 3.3 eV is DD-RSH-CAM's by our DFT code. DD-RSH-CAM's share of exact exchange falls from 100% at short range to 18% at long range, which is the inverse of the crystal's electronic permittivity, and is half way between at 0.4 Å.", "The defect is neutral at every Fermi level, with no level found in the gap. No positive state was found to be stable in the gap (though the crossing (+2/0) lies only 0.14 eV inside the valence band). No negative state was found to be stable in the gap.", "Counting from the valence-band top, the study from r²SCAN's energies, in HSE06's gap of 2.7 eV, has no level in the gap.", "At a charge of 0, it has 4 S at 2.50 Å, where Zn had 4 S at 2.34 Å."], "on_the_method": {"known_error": "This sort of defect wasn't checked systematically, but donors' levels deeper than 0.1 eV were 0.4 eV from measured ones on average, and anion vacancies' 0.2 eV."}}, "run_times": {"this_property": ["Our DFT code, r²SCAN DFPT permittivity and Born charges with their ground state (16 atoms, 48 k-points, 150-point k-mesh for the density and further k-points of its own for the field's response): 89 s on 16 vCPUs (AMD EPYC).", "Our DFT code, RPA@r²SCAN dielectric matrix at one q-point with its ground state (16 atoms, 2 k-points, 1,487 empty bands, 150 eV screening cutoff): 37 s on 16 vCPUs (Intel Xeon).", "Our DFT code, DD-RSH-CAM single point (16 atoms, 36 k-points): 2.0 min on 16 vCPUs (AMD EPYC).", "Our DFT code, r²SCAN single point (16 atoms, 36 k-points): 22 s on 4 vCPUs (AMD EPYC).", "Our DFT code, HSE06 single point (16 atoms, 36 k-points): 91 s on 16 vCPUs (AMD EPYC).", "Our DFT code, r²SCAN single point with band energies (16 atoms, 54 k-points, bands at 4 k-points): 28 s on 4 vCPUs (AMD EPYC).", "Our DFT code, r²SCAN DFPT Γ-point phonons, permittivity and Born charges with their ground state (16 atoms, 48 k-points, 150-point k-mesh for the density and further k-points of its own for the field's response): 2.8 min on 16 vCPUs (AMD EPYC).", "pydefect, finite-size charge corrections, 16 runs: 2 to 3 s each on 4 vCPUs (AMD EPYC), summing to 37 s.", "Its runs, timed or not, include those on the perfect crystal, and the semilocal search for the defect's structures."]}}